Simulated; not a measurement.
{"formula": "Ag2FeSnSe4", "space_group": "Pmn2_1", "property": "a calculation that gave no result", "of": {"calculation": "the electrons' response", "settings": {"functional": "hse06"}}, "method": {"name": "the electrons' response in HSE06, for the crystal as relaxed in r²SCAN+rVV10", "program": "dft"}, "notes": ["The remaining notes are on the crystal's structure and ground state.", "r²SCAN+rVV10 can choose the wrong magnetic order, or give one to a crystal that really has none."], "caution": "The crystal's structure or ground state is in some doubt; see the notes after the results.", "structure": {"cell": {"a": 8.157, "b": 7.322, "c": 6.925}, "sites": [["Ag", "4b", 0.2475, 0.1789, 0], ["Fe", "2a", 0, 0.3353, 0.4763], ["Sn", "2a", 0, 0.6601, 0.9833], ["Se", "2a", 0, 0.3426, 0.8276], ["Se", "2a", 0, 0.6421, 0.3548], ["Se", "4b", 0.2411, 0.1638, 0.3758]], "relaxed_in": "r²SCAN+rVV10", "starting_structure": "a calculated one from the Materials Cloud three-dimensional crystals database, as copied in the data set Massive Atomic Diversity"}, "ground_state": {"method": "r²SCAN+rVV10", "program": "dft", "energy_above_hull_meV_per_atom": 46, "magnetic_order": "antiferromagnetic"}, "notes_on_the_results": {"notes": ["It was stopped before it finished.", "The remaining notes are on the crystal's structure and ground state.", "Calculated moments can open a gap as narrow as this crystal's in one that is really a metal, as r²SCAN's do in TaSe₂, though a real gap may also be wider."]}, "run_times": {"this_calculation": ["HSE06 single point (32 atoms, 12 k-points, spin-polarised): 3.8 min on 16 vCPUs (AMD EPYC).", "HSE06 DFPT permittivity and Born charges with their ground state, unfinished (32 atoms, 12 k-points, spin-polarised): 10 h on 32 vCPUs (AMD EPYC).", "Together these used 321 vCPU-hours."]}}